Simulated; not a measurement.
{"formula": "Ba3Lu2O5S", "space_group": "P4/mmm", "property": "spin–orbit splittings at the band edges", "method": {"name": "r²SCAN with spin–orbit coupling", "program": "dft", "known_error": "In our tests on 11 semiconductors with no atom heavier than tellurium, r²SCAN's split-off energies were typically 5% under the measured ones (in Carrier and Wei, arXiv:cond-mat/0403409), while its gaps are usually too narrow, and its spin splittings have had only one test against measurement (Sakano et al., arXiv:1205.3005)."}, "notes": ["The bands, and so the gap, were made self-consistent with spin–orbit coupling, with no atom moved.", "The crystal has an inversion, which with time reversal keeps every level twofold, so no band's spins are split.", "r²SCAN puts lutetium's filled 4f level too high, so it may form the valence top here or mix into it, where a real crystal's doesn't.", "The remaining notes are on the crystal's structure and ground state.", "The gap in r²SCAN is typically 20 to 30% too narrow, by our tests."], "values": {"r²SCAN_gap_without_the_coupling_eV": 3.28, "r²SCAN_gap_with_the_coupling_eV": 3.24, "valence_top_at": "Γ", "conduction_bottom_at": "Γ", "valence_spin_splitting_meV": 0, "valence_spin_splitting_coefficient_α_eV_Å": 0, "conduction_spin_splitting_meV": 0, "conduction_spin_splitting_coefficient_α_eV_Å": 0}, "structure": {"cell": {"a": 4.307, "c": 11.404}, "sites": [["Ba", "1a", 0, 0, 0], ["Ba", "2g", 0, 0, 0.3492], ["Lu", "2h", 0.5, 0.5, 0.1823], ["O", "1c", 0.5, 0.5, 0], ["O", "4i", 0, 0.5, 0.2059], ["S", "1d", 0.5, 0.5, 0.5]], "relaxed_in": "r²SCAN", "starting_structure": "a calculated one, made by putting other elements into a structure from the Materials Project or the Crystallography Open Database and relaxing it with the learned potential PET-OMat"}, "ground_state": {"method": "r²SCAN", "program": "dft", "energy_above_hull_meV_per_atom": 19, "magnetic_order": "none"}, "notes_on_the_results": {"notes": ["Without the coupling, neither edge is a threefold level that lies clear of the other bands, so no split-off energy is given."]}, "run_times": {"this_property": ["r²SCAN+SOC single point with band energies (11 atoms, 50 k-points, with a search for the band edges over many further k-points): 6 s on 16 vCPUs (AMD EPYC)."]}}